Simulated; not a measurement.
{"formula": "Y2Zr4Al3N3", "space_group": "C2/c", "property": "Bader charges", "method": {"name": "r²SCAN, with Bader's analysis of the density", "program": "our DFT code", "known_error": "In our tests on over 100 crystals, our DFT code's and VASP's mean charges of an element differed by 0.01 e in the median, and by about 0.3 e at most, in perchlorates, where our DFT code's match a calculation with all the electrons."}, "notes": ["A Bader charge is not an oxidation state: in a salt it's usually smaller, and in an alloy it also counts how the atoms share the space.", "Our own script averages the atoms' charges, and gives any maximum of the density on a bond between two like atoms of a non-metal or metalloid to those atoms.", "Electrons between the atoms, as in an electride, count as an atom's unless the density has a maximum there."], "structure": {"cell": {"a": 9.97, "b": 5.755, "c": 14.889, "beta": 103.06}, "sites": [["Y", "8f", 0.0455, 0.0813, 0.8941], ["Zr", "8f", 0.1101, 0.4105, 0.0811], ["Zr", "8f", 0.226, 0.419, 0.419], ["Al", "4e", 0, 0.4332, 0.25], ["Al", "8f", 0.2419, 0.1572, 0.2506], ["N", "4c", 0.25, 0.25, 0], ["N", "8f", 0.0837, 0.2509, 0.5]], "relaxed_in": "r²SCAN", "starting_structure": "a calculated one from the Open Quantum Materials Database"}, "values": {"mean_charges_e": {"Y": 1.65, "Zr": 1.43, "Al": -1.06, "N": -1.95}, "mean_basin_volumes_Å3": {"Y": 15.9, "Zr": 14.9, "Al": 25.7, "N": 13.2}}, "ground_state": {"method": "r²SCAN", "program": "our DFT code", "energy_above_hull_meV_per_atom": 31, "magnetic_order": "none"}, "run_times": {"this_property": ["Our DFT code, r²SCAN single point with Bader charges (24 atoms, 243 k-points): 53 s on 16 vCPUs (Intel Xeon)."]}}